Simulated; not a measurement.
{"material": "amorphous Ga₂₄Sb₉Se₆₇", "nominal_atomic_percent": {"Ga": 24.0, "Sb": 9.0, "Se": 67.0}, "how_its_cells_were_made": "A learned potential (a NEP) cooled 6 melts of about 100 atoms (starting temperature 1200 K) at 0.7 K/ps, under 0.3 GPa, and another, PET-MAD, annealed them. VASP, in r²SCAN+rVV10 without spin, then relaxed each glass's atoms and volume at 0 K. The melts were cooled under a load, which was chosen to bring six trial glasses near their measured densities. So fast a quench leaves more disorder than a real glass has, and the composition may really crystallise or unmix.", "cell": "Number 5 of 6. One cell's values scatter about the glass's.", "atoms_in_the_cell": {"Ga": 23, "Sb": 9, "Se": 65}, "structure": {"method": "A learned potential's quench, last relaxed in r²SCAN+rVV10 by our DFT code.", "cubic_cell_side_angstrom": 13.987, "positions_angstrom": {"Ga": [[2.78, 13.14, 10.62], [2.81, 0.9, 4.29], [6.01, 2.45, 3.29], [2.9, 4.95, 3.89], [0.49, 11.52, 12.73], [0.54, 2.25, 11.63], [10.05, 10.1, 9.98], [6.43, 6.18, 3.16], [9.01, 7.69, 0.68], [13.44, 9.38, 10.65], [4.58, 7.35, 6.17], [2.91, 9.68, 8.28], [8.64, 10.78, 13.36], [0.94, 7.96, 5.32], [3.05, 8.44, 2.64], [11.54, 10.66, 1.67], [11.83, 6.56, 1.66], [2.58, 2.55, 8.66], [8.4, 11.26, 7.56], [2.31, 4.83, 11.8], [11.54, 8.51, 5.09], [5.85, 4.34, 9.68], [2.49, 8.46, 11.54]], "Sb": [[1.06, 12.01, 2.75], [10.14, 5.5, 7.85], [8.57, 5.48, 11.23], [5.34, 9.3, 13.56], [12.07, 5.37, 12.31], [0.08, 3.22, 1.19], [5.66, 12.56, 2.68], [7.29, 12.49, 10.82], [11.26, 2.79, 5.74]], "Se": [[9.88, 11.96, 11.58], [11.02, 0.88, 2.51], [3.01, 12.03, 8.54], [13.26, 12.36, 4.71], [8.01, 10.24, 5.47], [4.26, 10.03, 11.34], [9.46, 8.6, 6.4], [0.52, 9.09, 12.88], [11.38, 8.2, 10.31], [3.42, 4.63, 9.57], [6.58, 3.99, 11.93], [4.65, 1.15, 8.28], [9.01, 4.03, 6.02], [2.43, 6.13, 6.0], [7.69, 9.91, 9.45], [8.07, 13.33, 3.88], [11.37, 13.42, 8.67], [0.71, 4.16, 3.49], [10.9, 11.2, 7.85], [4.12, 2.95, 4.69], [1.27, 2.94, 6.7], [9.32, 11.4, 1.53], [1.29, 8.23, 9.43], [11.38, 3.02, 13.27], [1.35, 0.64, 6.21], [4.21, 9.32, 4.71], [2.24, 10.01, 5.84], [7.32, 6.2, 9.06], [4.81, 0.64, 10.62], [8.21, 8.56, 12.58], [9.32, 0.58, 13.57], [11.38, 3.12, 3.07], [7.46, 1.26, 4.99], [4.85, 8.33, 8.28], [7.47, 8.21, 2.43], [11.14, 6.5, 3.86], [13.13, 8.26, 6.81], [5.58, 0.86, 1.5], [4.07, 6.25, 2.23], [7.73, 13.49, 8.19], [11.53, 10.84, 4.11], [1.19, 0.92, 9.77], [1.62, 0.53, 2.25], [13.19, 12.24, 0.84], [9.95, 5.45, 0.51], [10.27, 3.9, 9.91], [6.34, 5.95, 5.53], [6.35, 2.73, 7.97], [6.38, 11.75, 13.43], [13.35, 11.76, 10.64], [4.23, 12.99, 4.76], [8.68, 1.03, 1.81], [2.37, 12.94, 12.92], [2.22, 2.87, 13.31], [7.52, 0.94, 12.2], [3.35, 6.64, 12.79], [11.38, 8.61, 0.47], [0.7, 8.28, 2.99], [0.13, 4.53, 10.71], [7.27, 4.15, 2.28], [9.77, 0.58, 7.45], [3.38, 10.24, 1.13], [12.53, 4.69, 6.89], [12.46, 1.24, 12.15], [13.79, 5.78, 0.39]]}}, "density": {"method": "The volume that VASP's r²SCAN+rVV10 gave after the learned potential's quench.", "known_error": "It was about 4% under the measured density in 32 chalcogenide glasses and films.", "g_per_cm3": 4.75}, "thermal_conductivity": {"method": "Calculated by the harmonic theory of Allen and Feldman, in r²SCAN+rVV10 without spin, by our plane-wave PAW DFT code. That relaxed the cell's atoms again at its volume, to 0.003 eV/Å, and found its force constants by perturbation theory, at 420 eV and Γ. They were interpolated to 4×4×4 wavevectors. The long-ranged forces of the Born charges are left out in this cell, where the filled and empty levels at that k-point, which may be a defect's, lie within 0.5 eV, and the levels there are smeared by 0.05 eV. A mode's diffusivity sums its couplings to the others by the heat flux, and we gave that sum's delta function a Gaussian's standard deviation of 0.41 meV, which is four spacings of the lower half of the modes. The modes have Bose–Einstein statistics, and the structure is frozen at every temperature. Anharmonicity, the long free paths of sound waves, any electrons' heat and a film's interfaces are left out.", "known_error": "It usually reads low, and it failed its check on changes. For about 35 chalcogenide glasses and films at room temperature, it gave a median of about 0.75 of the measured value, and 0.6 to 1.15 for eight in ten. Most bulk selenides read about 0.7, as did Ge₂Sb₂Te₅, the best-measured film, while one laboratory's films and two Te-rich glasses mostly read high. It followed the changes among bulk Ge–Ga–Se glasses, but among like tellurides it did worse than assuming none. Other temperatures are unchecked, and many such glasses soften or crystallise below 600 K.", "at_300_k_w_per_m_k": 0.164, "along_x_y_and_z_at_300_k_w_per_m_k": [0.176, 0.151, 0.166], "by_temperature_w_per_m_k": {"100 K": 0.148, "150 K": 0.157, "200 K": 0.161, "250 K": 0.163, "300 K": 0.164, "400 K": 0.165, "500 K": 0.166, "600 K": 0.166}}, "run_times": ["r²SCAN+rVV10 relaxation, perturbation theory and Allen–Feldman sums in our DFT code (97 atoms): 3,834 s on 16 vCPUs (AMD EPYC)."]}